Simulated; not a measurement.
{"formula": "Cu2MgSnSe4", "space_group": "Pmn2_1", "property": "refractive index and optical absorption", "method": {"name": "r²SCAN by independent particles, moved to HSE06's gap, without excitons, local fields, phonons or spin–orbit coupling", "program": "dft", "known_error": "In our tests on 54 crystals with direct gaps over 1.2 eV, it missed the refractive index measured below the gap by 3% on average, while Abbe numbers were about a quarter too high, and absorption near the edge was often only half the measured."}, "notes": ["The onsets share the error of HSE06's gap. In our tests on 80 compounds of Cu or Ag, HSE06 missed the measured gap by 0.35 eV on average, and was usually too narrow.", "The remaining notes are on the crystal's structure and ground state.", "r²SCAN puts Cu's and Ag's filled d levels too high, so such a compound's gap is typically 0.6 to 1.1 eV too narrow, and can close."], "caution": "Some of these results are doubtful; see the notes after them.", "values": {"refractive_index_at_long_wavelengths": 2.86, "electronic_permittivity": 8.18, "refractive_index_at_589_nm": 3.09, "refractive_index_at_589_nm_by_polarisation": {"along a": 2.86, "along b": 3.33, "along c": 3.08}, "birefringence_at_long_wavelengths": 0.155, "birefringence_at_589_nm": 0.47, "abbe_number": null, "onset_of_direct_absorption_at_1_per_μm_eV": 1.09, "onset_above_band_gap_eV": 0.07, "onset_of_direct_absorption_at_10_per_μm_eV": 1.97, "direct_absorption_at_589_nm_per_μm": 14, "efficiency_of_an_ideal_solar_cell_0.5_μm_thick_by_direct_absorption_percent": 30.2}, "structure": {"cell": {"a": 8.169, "b": 7.024, "c": 6.703}, "sites": [["Cu", "4b", 0.2501, 0.1702, 0], ["Mg", "2a", 0, 0.3342, 0.4959], ["Sn", "2a", 0, 0.6694, 0.9969], ["Se", "2a", 0, 0.3198, 0.8822], ["Se", "2a", 0, 0.6851, 0.3819], ["Se", "4b", 0.2504, 0.1495, 0.3599]], "relaxed_in": "r²SCAN", "starting_structure": "a calculated one from the Open Quantum Materials Database"}, "ground_state": {"method": "r²SCAN", "program": "dft", "energy_above_hull_meV_per_atom": 25, "magnetic_order": "none"}, "notes_on_the_results": {"notes": ["Every transition is moved up by 0.73 eV, which makes the least direct gap 1.02 eV, as in HSE06. That is also its band gap.", "The transition across r²SCAN's least direct gap, at Γ, is allowed: its Kane energy 2|p|²/m is 1.04 eV, as a mean over polarisations (3.1 along a, 0.00 along b and 0.00 along c). Another strong transition lies only 0.10 eV higher, and isn't counted.", "Some polarisation reaches 1 per μm at 1.03 eV, and at 1.14 eV all of them do, a spread of 0.11 eV. By axis, it is first reached at 1.03 eV along a, 1.12 eV along b and 1.14 eV along c.", "Up to 8 eV, the mean ε₂, smoothed by 0.1 eV, has peaks of 5.5 at 2.6 eV, 7.9 at 4.7 eV and 9.7 at 7.1 eV.", "Light of 589 nm lies above the direct gap, so the index there is the real part of a complex one, which we haven't tested and which can change fast with the wavelength. The mean index doesn't rise from 656 nm to 486, where it is 3.09 and 2.99, so it has no Abbe number.", "Sunlight (AM1.5G) offers 46.9 mA/cm² above the band gap of 1.02 eV, of which a film 500 nm thick on a mirror, with no reflection at its front, absorbs 44.8. With only the radiative loss of a perfect absorber with that gap, a film's efficiency would be 30.2%. That is as uncertain as the absorption near the edge.", "The shift exceeds the gap that it corrects, so the strength of the absorption near the edge is uncertain.", "Spin–orbit coupling, which is left out, narrows the least direct gap by 0.05 eV, and may move the onsets by as much."]}, "run_times": {"this_property": ["HSE06 single point with band energies (16 atoms, 54 k-points, bands at 5 k-points): 65 s on 16 vCPUs (AMD EPYC).", "r²SCAN single point with independent-particle optics (16 atoms, 96 k-points, 48-point k-mesh for the optics, 197 bands, k·p interpolation between the k-points): 2.9 min on 4 vCPUs (AMD EPYC).", "r²SCAN single point with independent-particle optics (16 atoms, 96 k-points, 1 k-point for the optics, 21 empty bands): 1.7 min on 4 vCPUs (AMD EPYC).", "Together these used 36 vCPU-minutes."]}}